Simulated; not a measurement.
{"formula": "Y2CuSi", "space_group": "Amm2", "property": "magnetic ground state among collinear orders", "method": {"name": "r²SCAN", "program": "dft", "known_error": "On metals with no moment on V to Ni or in an f shell in our tests, it told rightly whether a magnet has a net moment or is an antiferromagnet in 4 of 7, gave moments to 7 of 18 that have no magnetic order, and made weak magnets' moments several times too large. Its competing phases and elements may have used one too. Put on one zero, their energies agreed within 0.13 meV per atom in nine of ten, but about one magnetic run in fifty ended in another state."}, "notes": ["The moments are spins alone, and a site's is that within a sphere whose radius is about 0.4 of its atom's shortest bond.", "A label such as Y1 counts that element's sites, in the structure's order.", "The polarisation is averaged over about 0.1 eV."], "caution": "Some of these results are doubtful; see the notes after them.", "values": {"magnetic_order": "ferromagnetic", "kind_of_order_is_decided_in_this_method": false, "net_moment_μB_per_formula_unit": 0.35, "magnetisation_T": 0.046, "site_moments_μB": {"Y1": 0.06, "Y2": 0.06}, "spin_polarisation_at_fermi_level_percent": 39, "list_of_orders": [{"order": "parallel spins", "energy_meV_per_magnetic_atom": -0.7}, {"order": "no moments", "energy_meV_per_magnetic_atom": 0}]}, "structure": {"cell": {"a": 4.074, "b": 4.068, "c": 10.715}, "sites": [["Y", "2a", 0, 0, 0], ["Y", "2b", 0.5, 0, 0.2796], ["Cu", "2a", 0, 0, 0.7041], ["Si", "2b", 0.5, 0, 0.5691]], "relaxed_in": "r²SCAN", "starting_structure": "a calculated one from the Alexandria database"}, "ground_state": {"method": "r²SCAN", "program": "dft", "energy_above_hull_meV_per_atom": 15}, "notes_on_the_results": {"notes": ["By their coarse meshes of k-points, the list's energies can be several meV off.", "The magnetic order is undecided, since the lowest states are too close to rank with confidence. One of them has no moments, and the values are for another. DFT often gives a metal weak moments that the real one lacks, so this one's may not be real.", "No state is clearly lower than this one, of those found from eight collinear starts. The list's distances and energies, per Y, are from rougher runs with fewer k-points, on the structure relaxed from parallel spins. With the two compared states relaxed and with the full k-points, the best other state lies 0.8 meV per Y higher. One rougher run, whose opposed spins are slight within the atomic spheres, ended 0.2 meV per Y below parallel spins, and isn't counted among the other states."]}}